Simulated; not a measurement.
{"formula": "C3H5N9", "space_group": "P-1", "property": "electric field gradients and quadrupole couplings", "method": {"name": "r²SCAN+rVV10", "program": "dft", "known_error": "In our tests on 74 crystals, 83 quadrupole couplings of various elements lay typically 10% from the measured ones, and within 25% four times in five, though small ones can be far off."}, "notes": ["The gradients are for atoms at rest. Vzz is the tensor's principal value of largest size. A coupling is the size of eQVzz/h, for the isotope's tabulated quadrupole moment Q (Stone, IAEA, INDC(NDS)-0833, 2021). A site's number counts its element's sites in the structure's order.", "Our tests had no ²H, and no ¹⁴N in a molecule. Where water or a CH₃, NH₃ or NH₄ group turns, a measured coupling is an average, and can be far smaller.", "The remaining notes are on the crystal's structure and ground state.", "In a crystal of molecules, the gap in r²SCAN+rVV10 was typically 35 to 45% narrower than by G₀W₀ in our tests."], "caution": "Some of these results are doubtful; see the notes after them.", "values": {"sites": {"C1": {"Vzz_1e21_V_per_m2": -1.97, "asymmetry": 0.52}, "C2": {"Vzz_1e21_V_per_m2": -1.7, "asymmetry": 0.53}, "C3": {"Vzz_1e21_V_per_m2": 3.45, "asymmetry": 0.58}, "H1": {"Vzz_1e21_V_per_m2": 2.37, "asymmetry": 0.18, "isotope": "2H", "quadrupole_coupling_size_MHz": 0.164, "highest_NQR_line_MHz": 0.13}, "H2": {"Vzz_1e21_V_per_m2": 3.07, "asymmetry": 0.23, "isotope": "2H", "quadrupole_coupling_size_MHz": 0.212, "highest_NQR_line_MHz": 0.171}, "H3": {"Vzz_1e21_V_per_m2": 2.59, "asymmetry": 0.07, "isotope": "2H", "quadrupole_coupling_size_MHz": 0.179, "highest_NQR_line_MHz": 0.137}, "H4": {"Vzz_1e21_V_per_m2": 2.67, "asymmetry": 0.07, "isotope": "2H", "quadrupole_coupling_size_MHz": 0.185, "highest_NQR_line_MHz": 0.142}, "H5": {"Vzz_1e21_V_per_m2": 2.9, "asymmetry": 0.22, "isotope": "2H", "quadrupole_coupling_size_MHz": 0.201, "highest_NQR_line_MHz": 0.161}, "N1": {"Vzz_1e21_V_per_m2": -8.52, "asymmetry": 0.29, "Vzz_axis": "at 87° to its shortest bond (to C)", "isotope": "14N", "quadrupole_coupling_size_MHz": 4.21, "highest_NQR_line_MHz": 3.46}, "N2": {"Vzz_1e21_V_per_m2": 5.1, "asymmetry": 0.63, "Vzz_axis": "at 78° to the line to its nearest atom, an H", "isotope": "14N", "quadrupole_coupling_size_MHz": 2.52, "highest_NQR_line_MHz": 2.29}, "N3": {"Vzz_1e21_V_per_m2": -8.93, "asymmetry": 0.45, "Vzz_axis": "at 54° to its shortest bond (to N)", "isotope": "14N", "quadrupole_coupling_size_MHz": 4.41, "highest_NQR_line_MHz": 3.8}, "N4": {"Vzz_1e21_V_per_m2": -8.37, "asymmetry": 0.94, "Vzz_axis": "at 43° to its shortest bond (to N)", "isotope": "14N", "quadrupole_coupling_size_MHz": 4.14, "highest_NQR_line_MHz": 4.07}, "N5": {"Vzz_1e21_V_per_m2": -9.19, "asymmetry": 0.6, "Vzz_axis": "at 46° to its shortest bond (to N)", "isotope": "14N", "quadrupole_coupling_size_MHz": 4.54, "highest_NQR_line_MHz": 4.09}, "N6": {"Vzz_1e21_V_per_m2": 7.48, "asymmetry": 0.72, "Vzz_axis": "at 48° to its shortest bond (to C)", "isotope": "14N", "quadrupole_coupling_size_MHz": 3.7, "highest_NQR_line_MHz": 3.44}, "N7": {"Vzz_1e21_V_per_m2": -8.92, "asymmetry": 0.42, "Vzz_axis": "at 42° to its shortest bond (to C)", "isotope": "14N", "quadrupole_coupling_size_MHz": 4.41, "highest_NQR_line_MHz": 3.77}, "N8": {"Vzz_1e21_V_per_m2": -8.17, "asymmetry": 0.49, "Vzz_axis": "at 89° to the line to its nearest atom, an H", "isotope": "14N", "quadrupole_coupling_size_MHz": 4.04, "highest_NQR_line_MHz": 3.52}, "N9": {"Vzz_1e21_V_per_m2": -8.79, "asymmetry": 0.51, "Vzz_axis": "at 54° to its shortest bond (to N)", "isotope": "14N", "quadrupole_coupling_size_MHz": 4.35, "highest_NQR_line_MHz": 3.82}}}, "structure": {"cell": {"a": 4.883, "b": 5.846, "c": 11.755, "alpha": 99.2, "beta": 88.46, "gamma": 104.51}, "sites": [["C", "2i", 0.0083, 0.1161, 0.1599], ["C", "2i", 0.176, 0.9598, 0.3848], ["C", "2i", 0.1888, 0.0065, 0.7568], ["H", "2i", 0.2431, 0.7107, 0.9298], ["H", "2i", 0.2112, 0.3185, 0.3966], ["H", "2i", 0.2751, 0.8757, 0.6996], ["H", "2i", 0.3666, 0.1393, 0.8015], ["H", "2i", 0.4503, 0.2292, 0.483], ["N", "2i", 0.0437, 0.1293, 0.6908], ["N", "2i", 0.0525, 0.75, 0.9135], ["N", "2i", 0.0807, 0.5767, 0.3547], ["N", "2i", 0.0979, 0.3723, 0.7084], ["N", "2i", 0.1823, 0.3377, 0.0305], ["N", "2i", 0.2559, 0.7737, 0.4136], ["N", "2i", 0.2786, 0.1177, 0.1497], ["N", "2i", 0.2894, 0.1895, 0.4233], ["N", "2i", 0.3783, 0.2565, 0.0694]], "relaxed_in": "r²SCAN+rVV10", "starting_structure": "a measured one from the Crystallography Open Database"}, "ground_state": {"method": "r²SCAN+rVV10", "program": "dft", "energy_above_hull_meV_per_atom": 284, "magnetic_order": "none"}, "notes_on_the_results": {"notes": ["By Löwdin's projections, N3's p orbital along the axis of Vzz holds 1.47 electrons, and the two across it 1.07 each on average; N5's p orbital along the axis of Vzz holds 1.47 electrons, and the two across it 1.05 each on average; N7's p orbital along the axis of Vzz holds 1.56 electrons, and the two across it 1.12 each on average. These counts move charge from anions to cations, so they compare only between sites with like neighbours, and to about 0.03 electron. In our tests such counts followed large changes of a gradient, but not always those of about 10%.", "Where the asymmetry is near 1, Vzz's sign and axis say little."]}, "run_times": {"this_property": ["r²SCAN+rVV10 single point with electric field gradients (34 atoms, 144 k-points): 13 s on 16 vCPUs (AMD EPYC).", "r²SCAN+rVV10 single point (34 atoms, 144 k-points): 27 s on 16 vCPUs (Intel Xeon).", "Together these used 11 vCPU-minutes."]}}